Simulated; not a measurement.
{"formula": "Y2Pt4ZnSn3", "space_group": "P-4m2", "property": "orbital make-up of the electronic states", "method": {"name": "r²SCAN, with Löwdin's projections of the states", "program": "our DFT code", "known_error": "In our tests on 61 crystals, our DFT code and VASP agreed within 0.05 eV on a centre and 1 point on a share nine times in ten, but another choice of orbitals often changes a share by 10 to 60% of itself, and typically moves a centre by 0.1 eV, or by 0.3 for an early metal's d and 0.7 for a metal's p."}, "notes": ["Our DFT code projects the states on free atoms' orbitals, made orthogonal by Löwdin's method, and our own script averages over energy, so counts and shares are approximate.", "A shell's centre is the mean energy of the middle 80% of its filled states, over all its element's atoms, and its marks are the means around their 10% and 90% points. Its count includes its share of the bonds, so a formally empty shell has one too.", "In our tests against measurement (in arXiv:1505.05245 and arXiv:2007.11150), r²SCAN put the d states of Zn and Cd 1.6 to 3.2 eV too high.", "Energies are from the Fermi level, and states are counted down to −12 eV, or −17 for Y 4d, Zn 3d, Sn 5s and Sn 5p. A shell may have gaps between its marks, so its centre is a mean and needn't be a level. Weight in a distant band can pull a mark far out, and the centre too.", "Densities of states are of both spins, and are converged to about 5%, except beside narrow peaks and in dips. Those at the Fermi level are averaged over about 0.1 eV, so beside a steep edge they take in its tail.", "The rest of the states lies in shells that aren't named, such as most elements' outer s, or in no orbital, as between the atoms. Most metals' empty p shells aren't projected on, so their neighbours' counts and shares take in part of that weight.", "The d shell of Y is wide enough to take in part of the neighbours' states, so its weight in the filled states and at the Fermi level can be too high.", "These states are calculated without spin–orbit coupling, which would split Pt 5d and Sn 5p."], "structure": {"cell": {"a": 4.313, "c": 11.162}, "sites": [["Y", "2g", 0, 0.5, 0.2637], ["Pt", "1a", 0, 0, 0], ["Pt", "1b", 0.5, 0.5, 0], ["Pt", "2g", 0, 0.5, 0.635], ["Zn", "1c", 0.5, 0.5, 0.5], ["Sn", "1d", 0, 0, 0.5], ["Sn", "2g", 0, 0.5, 0.8634]], "relaxed_in": "r²SCAN", "starting_structure": "a guess, made by putting other elements into a known structure and scaling its cell"}, "values": {"filled_shells": {"Y 4d": {"electrons_per_atom": 2.0, "centre_eV": -2.44, "lower_mark_eV": -6.9, "upper_mark_eV": -0.3}, "Pt 5d": {"electrons_per_atom": 9.1, "centre_eV": -3.63, "lower_mark_eV": -5.3, "upper_mark_eV": -2.0}, "Zn 3d": {"electrons_per_atom": 10.0, "centre_eV": -7.3, "lower_mark_eV": -7.4, "upper_mark_eV": -6.7}, "Sn 5s": {"electrons_per_atom": 1.4, "centre_eV": -8.37, "lower_mark_eV": -10.0, "upper_mark_eV": -2.8}, "Sn 5p": {"electrons_per_atom": 3.0, "centre_eV": -3.69, "lower_mark_eV": -6.3, "upper_mark_eV": -0.6}}, "states_at_the_fermi_level_per_eV_per_atom": 0.48, "mean_states_per_eV_per_atom_in_ranges_from_the_fermi_level": {"−1.5 to 0 eV": 0.48, "−0.3 to 0 eV": 0.58, "0 to 0.3 eV": 0.47, "0 to 1.5 eV": 0.4}, "shares_at_the_fermi_level_percent": {"Pt 5d": 32, "Y 4d": 29, "Sn 5p": 24, "Sn 5s": 2, "the rest": 14}, "states_at_the_fermi_level_per_eV_per_atom_of_its_element": {"Y 4d": 0.69, "Pt 5d": 0.39, "Zn 3d": 0.01, "Sn 5s": 0.028, "Sn 5p": 0.38}}, "ground_state": {"method": "r²SCAN", "program": "our DFT code", "energy_above_hull_meV_per_atom": 123, "magnetic_order": "none"}, "notes_on_the_results": {"notes": ["Within 1.5 eV of the Fermi level the density of states, per eV and atom and averaged over about 0.1 eV, is highest (0.61) at −0.20 eV. Within 1.5 eV of the Fermi level it is lowest (0.27) at +1.10 eV."]}, "run_times": {"this_property": ["Our DFT code, r²SCAN single point with density of states (10 atoms, 256 k-points, 1,350-point k-mesh for the density of states): 34 s on 16 vCPUs (AMD EPYC)."]}}